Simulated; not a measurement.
{"formula": "Ag2S2O7", "space_group": "P-1", "property": "orbital make-up of the electronic states", "method": {"name": "r²SCAN, with Löwdin's projections of the states", "program": "our DFT code", "known_error": "In our tests on 61 crystals, our DFT code and VASP agreed within 0.05 eV on a centre and 1 point on a share nine times in ten, but another choice of orbitals often changes a share by 10 to 60% of itself, and typically moves a centre by 0.1 eV, or by 0.3 for an early metal's d and 0.7 for a metal's p."}, "notes": ["Our DFT code projects the states on free atoms' orbitals, made orthogonal by Löwdin's method, and our own script averages over energy, so counts and shares are approximate.", "A shell's centre is the mean energy of the middle 80% of its filled states, over all its element's atoms, and its marks are the means around their 10% and 90% points. Its count includes its share of the bonds, so a formally empty shell has one too.", "What a shell has below the lowest energy that is counted, as in the 2s bands of N, O and F, is left out, so its count can be short.", "Energies are from the valence-band top, and states are counted down to −12 eV. A shell may have gaps between its marks, so its centre is a mean and needn't be a level. Weight in a distant band can pull a mark far out, and the centre too.", "The shares of the highest filled and the lowest empty state are means over any states that are degenerate with them. Those within 0.3 eV can differ, since a flatter band nearby can outweigh that state.", "The remaining notes are on the crystal's structure and ground state.", "r²SCAN puts Cu's and Ag's filled d levels too high, so such a compound's gap is typically 0.8 to 1.5 eV too narrow, and can close."], "caution": "Some of these results are doubtful; see the notes after them.", "structure": {"cell": {"a": 6.781, "b": 6.818, "c": 6.925, "alpha": 87.11, "beta": 63.39, "gamma": 85.09}, "sites": [["Ag", "2i", 0.2022, 0.3804, 0.2889], ["Ag", "2i", 0.2048, 0.8698, 0.9329], ["S", "2i", 0.2895, 0.376, 0.777], ["S", "2i", 0.3012, 0.8765, 0.3793], ["O", "2i", 0.1432, 0.9024, 0.603], ["O", "2i", 0.1611, 0.4406, 0.6631], ["O", "2i", 0.1806, 0.2392, 0.9577], ["O", "2i", 0.2372, 0.7498, 0.2574], ["O", "2i", 0.3835, 0.5314, 0.8378], ["O", "2i", 0.3942, 0.0555, 0.2632], ["O", "2i", 0.4932, 0.2485, 0.5908]], "relaxed_in": "r²SCAN", "starting_structure": "a calculated one from the Materials Project"}, "values": {"filled_shells": {"Ag 4d": {"electrons_per_atom": 9.9, "centre_eV": -0.91, "lower_mark_eV": -2.4, "upper_mark_eV": -0.3}, "S 3p": {"electrons_per_atom": 1.1, "centre_eV": -6.79, "lower_mark_eV": -8.3, "upper_mark_eV": -3.6}, "O 2p": {"electrons_per_atom": 4.7, "centre_eV": -4.02, "lower_mark_eV": -7.5, "upper_mark_eV": -1.4}}, "shares_within_0.3_eV_of_the_valence_band_top_percent": {"Ag 4d": 71, "O 2p": 26, "the rest": 2}, "shares_within_0.3_eV_of_the_conduction_band_bottom_percent": {"O 2p": 4, "Ag 4d": 1, "the rest": 95}, "shares_of_the_highest_filled_state_percent": {"Ag 4d": 66, "O 2p": 32, "the rest": 2}, "shares_of_the_lowest_empty_state_percent": {"O 2p": 2, "Ag 4d": 1, "the rest": 97}}, "ground_state": {"method": "r²SCAN", "program": "our DFT code", "energy_above_hull_meV_per_atom": 0, "magnetic_order": "none"}, "notes_on_the_results": {"notes": ["The rest of the states lies in shells that aren't named, such as most elements' outer s, or in no orbital, as between the atoms. At the conduction-band bottom it is so large that the named shells are a poor description. Most metals' empty p shells aren't projected on, so their neighbours' counts and shares take in part of that weight."]}, "run_times": {"this_property": ["Our DFT code, r²SCAN single point with density of states (22 atoms, 4×4×4 k-mesh, 648-point k-mesh for the density of states): 66 s on 16 vCPUs (Intel Xeon)."]}}